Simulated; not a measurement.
{"formula": "Cr3Rh4Ge", "space_group": "I4/mmm", "property": "plasma frequency and Fermi velocity", "method": {"name": "r²SCAN", "program": "The DFT code and BoltzTraP2 26.3.1", "known_error": "In our tests on 28 metals, its plasma frequencies missed the measured ones by 13% in the median and were mostly too high, most of all in the magnets Fe and FeSn, at 1.7 and 2.6 times the measured."}, "notes": ["BoltzTraP2 interpolated the bands from 255 irreducible k-points. The sums over the Fermi surface are at 300 K, without spin–orbit coupling. The plasma frequency is Drude's, unscreened. All electrons are taken to have one mean free path λ, which isn't calculated. Correlations that make electrons heavier are left out.", "These are the figures of the magnetic order that is given, and can change much with that order.", "The remaining notes are on the crystal's structure and ground state.", "r²SCAN puts the magnetic metals Cr, Fe and Co too low in energy beside many of their compounds, so one that has been made can seem unstable, most of all where that element is among its competing phases.", "r²SCAN can give a metal moments that are too large, or that the real one lacks, and can choose the wrong order.", "r²SCAN's large moments on Cr made several metals' volumes over 5% too large in our tests."], "values": {"plasma_frequency_eV": 3.26, "rms_fermi_velocity_1e5_m_per_s": 2.79, "resistivity_times_mean_free_path_1e-16_ohm_m2": 14.5, "lowest_plasma_frequency_eV": 2.56, "highest_plasma_frequency_eV": 3.55, "resistivity_times_mean_free_path_along_best_axis_1e-16_ohm_m2": 12.2, "resistivity_times_mean_free_path_along_worst_axis_1e-16_ohm_m2": 23.3}, "structure": {"cell": {"a": 3.917, "c": 14.227}, "sites": [["Cr", "2a", 0, 0, 0], ["Cr", "4e", 0, 0, 0.2512], ["Rh", "8g", 0, 0.5, 0.1218], ["Ge", "2b", 0, 0, 0.5]], "relaxed_in": "r²SCAN", "starting_structure": "a calculated one from the Alexandria database"}, "ground_state": {"method": "r²SCAN", "program": "dft", "energy_above_hull_meV_per_atom": 7, "magnetic_order": "antiferromagnetic"}, "notes_on_the_results": {"notes": ["The plasma frequency is 3.55 eV in the ab plane and 2.56 along c, with a root mean square of 3.26. On their own k-mesh, these sums have 0.71 states per eV and atom at the Fermi level.", "The resistivity times λ is 12.2 × 10⁻¹⁶ Ω m² in the ab plane and 23.3 along c, with a harmonic mean of 14.5."]}, "run_times": {"this_property": ["r²SCAN single point with band energies, 5 runs (16 atoms, 392 k-points, spin-polarised): from 17 s (bands at 45 k-points) to 74 s (bands at 320 k-points) on 16 vCPUs (AMD EPYC), summing to 3.6 min.", "BoltzTraP2, band interpolation and Boltzmann transport, 3 runs (16 atoms, 28 bands): from 4 s (110 irreducible k-points) to 7 s (255 irreducible k-points) on 4 vCPUs (AMD EPYC), summing to 16 s.", "Together these used 59 vCPU-minutes."]}}